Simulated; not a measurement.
{"formula": "PbY2I2", "space_group": "R-3m", "property": "effective masses", "method": {"name": "r²SCAN+rVV10 without spin–orbit coupling or phonons, as the bare bands' conductivity masses, averaged over each edge's carriers at 300 K", "program": "The DFT code and BoltzTraP2 26.3.1", "known_error": "In our tests on two lead chalcogenides, of whose gaps spin–orbit coupling takes much, masses without it were about four times the measured ones or more."}, "notes": ["A carrier's mass is the harmonic mean over directions.", "The distance to the next band is the least at one k-point, among the states within 0.1 eV of the edge.", "Spin–orbit coupling splits a degenerate valence top, and can make the holes' density-of-states mass lighter.", "Values are capped at 50 mₑ. A heavier mass is only rough, and the interpolation's noise can make it far too light.", "Coordinates of k are in the reciprocal axes of the conventional cell.", "The remaining notes are on the crystal's structure and ground state.", "Without spin–orbit coupling, the gap in r²SCAN+rVV10 of a compound of Pb, Bi or Po can be far wider than the real one, as it is in PbTe and Bi₂Te₃.", "With spin–orbit coupling a gap in r²SCAN+rVV10 is usually too narrow, so it needn't be nearer the real one than the gap without."], "caution": "Some of these results are doubtful; see the notes after them.", "values": {"electron_mass_mₑ": 0.4, "electron_masses_by_direction_mₑ": {"in the ab plane": 0.27, "along c": "over 50"}, "electron_density_of_states_mass_mₑ": 2.7, "effective_density_of_conduction_states_at_300_K_per_cm3": 1.1e+20, "conduction_bottom_at": "zone-boundary point k = (0, 0.5, 1)", "distance_to_the_next_conduction_band_eV": 1.58, "hole_mass_mₑ": 0.75, "hole_masses_by_direction_mₑ": {"in the ab plane": 0.52, "along c": 7.4}, "hole_density_of_states_mass_mₑ": 1.7, "effective_density_of_valence_states_at_300_K_per_cm3": 5.4e+19, "valence_top_at": "Γ", "distance_to_the_next_valence_band_eV": 0.0}, "structure": {"cell": {"a": 4.389, "c": 31.817}, "sites": [["Pb", "3a", 0, 0, 0], ["Y", "6c", 0, 0, 0.3866], ["I", "6c", 0, 0, 0.2198]], "relaxed_in": "r²SCAN+rVV10", "starting_structure": "a calculated one, made by putting other elements into a structure from the Materials Project or the Crystallography Open Database and relaxing it with the learned potential PET-OMat"}, "ground_state": {"method": "r²SCAN+rVV10", "program": "dft", "energy_above_hull_meV_per_atom": 0, "magnetic_order": "none"}, "notes_on_the_results": {"notes": ["Spin–orbit coupling, which is left out, takes much of HSE06's gap, so the real masses may be far from these, and even several times lighter.", "Electrons, whose edge lies at the zone-boundary point k = (0, 0.5, 1): 0.27 mₑ in the ab plane and 390 along c, with a harmonic mean of 0.40. Their density-of-states mass, with all bands and valleys, is 2.74 mₑ. At the edge's own wavevector, the next band lies 1.82 eV higher. Among the states within 0.1 eV of the edge, that vertical distance falls to about 1.58 eV.", "Two bands meet at the valence top, to within 5 meV.", "With spin–orbit coupling HSE06 leaves little or no gap, so the real crystal may be a semimetal without these band edges.", "The remaining notes are on the crystal's structure and ground state.", "Spin–orbit coupling takes the ground state's density of states at the Fermi level from 0.00 to 0.09 per eV per atom."]}, "run_times": {"this_property": ["r²SCAN+rVV10 single point with band energies, 2 runs (5 atoms, 144 k-points): 5 s (bands at 1 k-point) and 14 s (bands at 48 k-points) on 4 vCPUs.", "r²SCAN+rVV10 single point with band energies, 5 runs (5 atoms, 144 k-points): from 5 s (bands at 200 k-points) to 8 s (bands at 320 k-points) on 16 vCPUs (AMD EPYC), summing to 31 s.", "BoltzTraP2, band interpolation and Boltzmann transport (5 atoms, 3 bands, 725 irreducible k-points): 37 s on 4 vCPUs (AMD EPYC).", "Together these used 12 vCPU-minutes."]}}